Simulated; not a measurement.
{"formula": "Y2Pt4InSn3", "space_group": "P-4m2", "property": "electric field gradients and quadrupole couplings", "method": {"name": "r²SCAN", "program": "dft", "known_error": "These runs use's own PAW data, which differ from the ground state's."}, "notes": ["The gradients are for atoms at rest. Vzz is the tensor's principal value of largest size. A coupling is the size of eQVzz/h, for the isotope's tabulated quadrupole moment Q (Stone, IAEA, INDC(NDS)-0833, 2021). A site's number counts its element's sites in the structure's order.", "Spin–orbit coupling is left out, which can move the gradients at and beside Pt, In and Sn. In our tests it moved some heavy elements' by next to nothing, and Bi's in Bi₂Se₃ by over half."], "caution": "Some of these results are doubtful; see the notes after them.", "values": {"sites": {"Y": {"Vzz_1e21_V_per_m2": 2.49, "asymmetry": 0.33}, "Pt1": {"Vzz_1e21_V_per_m2": -1.98, "asymmetry": 0.0, "Vzz_axis": "along c"}, "Pt2": {"Vzz_1e21_V_per_m2": -1.58, "asymmetry": 0.0, "Vzz_axis": "along c"}, "Pt3": {"Vzz_1e21_V_per_m2": 2.98, "asymmetry": 0.83, "Vzz_axis": "at right angles to c"}, "In": {"Vzz_1e21_V_per_m2": -4.94, "asymmetry": 0.0, "isotope": "115In", "quadrupole_coupling_size_MHz": 92.2, "highest_NQR_line_MHz": 15.4}, "Sn1": {"Vzz_1e21_V_per_m2": -2.73, "asymmetry": 0.0}, "Sn2": {"Vzz_1e21_V_per_m2": -3.79, "asymmetry": 0.17}}}, "structure": {"cell": {"a": 4.449, "c": 10.956}, "sites": [["Y", "2g", 0, 0.5, 0.24], ["Pt", "1a", 0, 0, 0], ["Pt", "1b", 0.5, 0.5, 0], ["Pt", "2g", 0, 0.5, 0.6377], ["In", "1c", 0.5, 0.5, 0.5], ["Sn", "1d", 0, 0, 0.5], ["Sn", "2g", 0, 0.5, 0.87]], "relaxed_in": "r²SCAN", "starting_structure": "a guess, made by putting other elements into a known structure and scaling its cell"}, "ground_state": {"method": "r²SCAN", "program": "dft", "energy_above_hull_meV_per_atom": 119, "magnetic_order": "none"}, "notes_on_the_results": {"notes": ["At Pt1, a coarser mesh of k-points changes the gradient by 6%.", "At Pt2, a coarser mesh of k-points changes the gradient by 6%.", "At Pt3, a coarser mesh of k-points changes the gradient by 8%.", "By Löwdin's projections in the DFT code, Pt1's d orbitals hold 9.12 electrons, and dxy + dx²−y² − (dxz + dyz)/2 − dz² is +0.01, with z along the axis of Vzz; Pt2's d orbitals hold 9.12 electrons, and dxy + dx²−y² − (dxz + dyz)/2 − dz² is +0.02, with z along the axis of Vzz; Pt3's d orbitals hold 9.11 electrons, and dxy + dx²−y² − (dxz + dyz)/2 − dz² is −0.02, with z along the axis of Vzz. These counts move charge from anions to cations, so they compare only between sites with like neighbours, and to about 0.03 electron. A positive imbalance makes Vzz more positive, but uneven p orbitals, which aren't counted, often outweigh it.", "The gradient at Pt1, Pt2 and Pt3 is what is left of large parts that cancel.", "At Y, In, Sn1 and Sn2, a coarser mesh of k-points may change the gradient by up to a quarter, or by 0.04 × 10²¹ V/m² where it is small.", "We haven't compared a gradient at Pt1, Pt2 and Pt3 with measurement, so the known error doesn't cover it.", "Where the asymmetry is near 1, Vzz's sign and axis say little."]}, "run_times": {"this_property": ["r²SCAN single point with electric field gradients (10 atoms, 1,960 k-points): 87 s on 4 vCPUs (Intel Xeon).", "r²SCAN single point with electric field gradients on a coarser k-mesh as a check (10 atoms, 784 k-points): 55 s on 4 vCPUs (Intel Xeon).", "r²SCAN single point (10 atoms, 384 k-points): 42 s on 4 vCPUs (AMD EPYC).", "Together these used 12 vCPU-minutes."]}}